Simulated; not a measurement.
{"formula": "CuPd3O6", "space_group": "R3", "property": "band gap", "method": {"name": "HSE06, without phonons or spin–orbit coupling", "program": "The DFT code, with its own PAW data", "known_error": "In our tests on 44 magnetic insulators of 3d metals, HSE06 missed the measured gap, mostly an edge of absorption, by 0.7 eV on average, and was usually too wide."}, "notes": ["The remaining notes are on the crystal's structure and ground state.", "r²SCAN binds monovalent Cu in oxides too weakly against divalent Cu and the metal, by about 0.1 eV for each Cu atom in our test against measurement. So it makes Cu₂O unstable against CuO and Cu, though the real one is stable.", "Without a U, r²SCAN can turn an insulating oxide or halide with moments into a metal.", "r²SCAN can give a metal moments that are too large, or that the real one lacks, and can choose the wrong order."], "caution": "Some of these results are doubtful; see the notes after them.", "structure": {"cell": {"a": 5.17, "c": 14.055}, "sites": [["Cu", "3a", 0, 0, 0], ["Pd", "3a", 0, 0, 0.2006], ["Pd", "3a", 0, 0, 0.5118], ["Pd", "3a", 0, 0, 0.7076], ["O", "9b", 0.0008, 0.3072, 0.6049], ["O", "9b", 0.0109, 0.7023, 0.1066]], "relaxed_in": "r²SCAN", "starting_structure": "a calculated one from the Alexandria database"}, "values": {"band_gap_eV": 0.54, "gap_type": null, "least_direct_gap_eV": null, "sizes_of_the_largest_moments_within_atomic_spheres_μB": {"Pd": 1.13, "Cu": 0.77}}, "ground_state": {"method": "r²SCAN", "program": "dft", "energy_above_hull_meV_per_atom": 109, "band_gap_eV": 0.0, "magnetic_order": "ferrimagnetic"}, "notes_on_the_results": {"notes": ["By itself the majority spin has a gap of 0.54 eV, and the minority spin one of 2.28.", "The band edges were sought over the whole zone, but the least direct gap wasn't.", "HSE06's state is the lowest that the DFT code found in a search among other orbitals, spin states and valences, in the ground state's cell and magnetic order.", "It lies 44 meV per atom below the state that HSE06 reaches without a search, which has no gap.", "Its electrons have less symmetry than the structure, which wasn't relaxed in that state.", "A distortion would probably widen the gap.", "The search can miss a lower state, and doesn't try orders of the charges or orbitals that need a larger cell.", "The gap is from a k-mesh of 196 points, and changes by under 1% on one of 600.", "HSE06 can hold up moments and open a false gap in a compound of a 4d or 5d metal that is really a metal, as many ruthenates and molybdates are.", "The structure was relaxed as a metal's, since r²SCAN leaves it no gap.", "The remaining notes are on the crystal's structure and ground state.", "The crystal lies 109 meV per atom above another structure of this formula, one from OQMD in space group Cmmm."]}, "run_times": {"this_property": ["HSE06 single point (10 atoms, 196 k-points, spin-polarised): 2.1 min on 16 vCPUs (Intel Xeon).", "HSE06 search for a lower state of the electrons (10 atoms, 196 k-points, spin-polarised): 32 min on 16 vCPUs (Intel Xeon).", "HSE06 single point with a search for the band edges (10 atoms, 196 k-points, spin-polarised): 2.4 min on 16 vCPUs (Intel Xeon).", "HSE06 single point with a search for the band edges, on a denser k-mesh (10 atoms, 600 k-points, spin-polarised): 8.0 min on 16 vCPUs (Intel Xeon).", "Together these used 12 vCPU-hours."]}}